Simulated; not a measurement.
{"reaction": "[NiCl(H₂O)₅]⁺ + Cl⁻ ⇌ [NiCl₂(H₂O)₄] + H₂O", "what": "Binding of Cl⁻, to give Ni(II) with 2 × chloride, at a net charge of 0", "ligand": {"name": "chloride", "as_a_neutral_molecule": "HCl", "SMILES_without_its_movable_protons,_and_with_its_donors_numbered": "[Cl-:1]"}, "about": "An equilibrium in water at 25 °C and infinite dilution, of the sort that decides what wet etches, cleans and polishes dissolve and keep in solution. A complex here has one central atom, and is given in its lowest form found, with whatever number of bound waters that has. Ions and ligands are crossed to fill series, so many of these species would really precipitate, polymerise or react further, or form too slowly to be seen, and none of that is considered.", "series": ["Binding of Cl⁻, to give M(II) with 2 × chloride, at a net charge of 0", "Binding of L, with a charge of −1, to give Ni(II) with 2 × L, at a net charge of 0", "Binding of Cl⁻, to give Ni(II) with n × chloride, at a net charge of +2 − n"], "method": {"solvent": "There are two models of the water, both inside a continuum. The fuller one gives each solute 12 explicit outer waters, beyond any that are bound to its centre. The other has no outer waters. The continuum has no hydrogen bonds, and hydrates small or highly charged ions too weakly, so without outer waters a reaction that neutralises charge is often too favourable by many powers of ten.", "structures": "The learned potential OrbMol-v2, with a cheap continuum and corrections from DFT, searched the number of bound waters, the donors, the protons' places, the shape and the conformation. The lowest forms were then relaxed in B3LYP-D4 by PySCF, in C-PCM water with SMD's radii, with def2-SVP on H to F, def2-TZVP on heavier atoms (less the main groups' f functions), and diffuse functions on N, chalcogens and halogens. They were ranked by their free energy in ωB97M-V, the main method, less 8 kJ/mol for each bound water, which is our estimate of its gain from outer waters. The lowest was given outer waters, as were any close second and any likely form with one or two more bound waters, which may last only among outer ones. The lowest of those was then taken, by that method and the potential's vibrations, or by DFT's own where those were in doubt. It's used in every method. The model with no outer waters uses the form from which that cluster was begun, which needn't be its own lowest. Except under its clusters, a species is described below as it is with no outer waters.", "outer_waters": "The learned potential searched about 250 arrangements of the outer waters on that form, and B3LYP-D4 relaxed the whole of the likeliest cluster in which the solute keeps its protons and ligands. Its vibrations are from one-sided differences of DFT's forces, less the potential's estimate of their anharmonic error. A solute X has the chemical potential of X(H₂O)₁₂, less that of (H₂O)₁₂ at a twelfth of the liquid's concentration. One minimum so stands for the liquid's many arrangements. Bound waters may come off as it relaxes, which leaves more than 12 outer ones, and those further ones are subtracted at water's own chemical potential. The solute's conformation isn't searched again among the waters, so it may keep an inner hydrogen bond that they would really open. A free ligand, or an ion with only water's ligands, usually has the mean of two or three independent searches. Any CCSD(T) value with outer waters is ωB97M-V's, plus what CCSD(T) changes in the reaction without them, in which each proton is for this counted as H₃O⁺ less H₂O. There is none if a species has another form among the waters.", "free_energies": "All methods share the terms for nuclear motion: a rigid rotor with B3LYP-D4's unscaled harmonic vibrations, from differences of its forces, with Grimme's free-rotor entropy for modes under about 100 cm⁻¹. Small imaginary wavenumbers, which waters' nearly free turns often give, count as real. The terms include the spin's multiplicity and the symmetry number, which for a complex and its clusters is that of its donors on the nearest ideal polyhedron, halved if it's chiral and its ligand isn't. A linear complex has the whole molecule's, if that is larger. Other forms, conformers and orbital degeneracy aren't counted. Solutes are at 1 mol/L, and water is the pure liquid.", "energies": "Final energies are single points by PySCF, in the def2-TZVPD basis with density fitting, in SMD's continuum of water at 25 °C, with SMD18's radii for Br and I and at least 2 Å for each metal. Elements past Kr have def2's scalar-relativistic core potentials, and there is no other relativity, no spin–orbit coupling and no counterpoise correction. The second continuum is C-PCM, with 1.2 times the van der Waals radii (1.32 Å for H, and at least 2.4 Å for metals) and no surface tensions. The values in a vacuum are on the same structures. There most ions with two or more negative charges don't bind their last electrons, which only the basis holds in. Open shells are unrestricted. Several fillings of the centre's open shell were tried where its levels lie close. ", "water": "With outer waters, a water molecule's chemical potential is the step from (H₂O)₁₂ to (H₂O)₁₃, by the means of about 16 searches of each. Without them, it's that of one molecule in the continuum, at 55.34 mol/L.", "properties": "Charges, spins and Wiberg's bond orders are of ωB97M-V's orbitals in SMD, in intrinsic atomic orbitals that are built on the free atoms' Hartree–Fock orbitals. The frontier levels are that calculation's too, where the lowest empty one is often a diffuse state, and the dipole is about the centre of mass.", "tests": "Of 464 species that were searched again with twice the starts, 13 came out over 14 kJ/mol lower with outer waters, which is 2.5 powers of ten in a constant, and 13 as much higher. The largest fall was 25 kJ/mol. Of 925 searches of outer waters on ions that had several, 1 ended over 25 kJ/mol above their middle one, or the lower of two. Such a stray is left out, but wouldn't be noticed in a complex with a ligand, which nearly always has only one. In 189 reactions with no outer waters, ωB97M-V/def2-QZVPPD was 2.9 kJ/mol from the main method on average (4.2% of their free energies' mean size). In 189 reactions with no outer waters, ωB97M-V by Psi4 was 0.9 kJ/mol from the main method on average (1.3% of their free energies' mean size).", "runs": "The runs below include those on rival forms, whose warnings needn't apply to the forms that are used."}, "results": [{"model": "with 12 outer waters", "equation": "[NiCl(H₂O)₅]⁺ + Cl⁻ ⇌ [NiCl₂(H₂O)₄] + H₂O", "known_error": "Against 553 binding constants that were measured, or follow from measured constants, ωB97M-V's values with 12 outer waters were 2.5 powers of ten off on average (50% of their mean size), with a mean error of +1.8. The other methods' average misses were: PBE0-D3(BJ) 3.3, r²SCAN-D4 2.9, CCSD(T) 2.5 (on 131). Between like-charged cases that differ only in the ion or the ligand, the 2741 changes were off by 67% of their measured mean size, and 92% of the 1754 of a power of ten or more had the right sign. Within one oxidation state, the 2708 changes were off by 67% of their measured mean size, and 92% of the 1736 of a power of ten or more had the right sign. The check of ωB97M-V, whose marks were 2 powers of ten, 50% and 85%, was missed. For the 270 with a ligand that we class, like this one, as binding by one donor, the mean error was +0.3, with a standard deviation of 1.9. For the 47 with this case's charges, the mean error was +0.0, with a standard deviation of 2.1. For the 43 with this ion, the mean error was +3.4, with a standard deviation of 2.5. For the 39 with this ligand, the mean error was −1.0, with a standard deviation of 2.0.", "scatter": "Independent searches of one solute's outer waters scatter by about 6 kJ/mol, which here is a standard deviation of about 1.5 in the value.", "log₁₀ K of binding": {"ωB97M-V": -1.7, "PBE0-D3(BJ)": -0.6, "r²SCAN-D4": -1.0}, "agreement": "The 3 methods agree in sign, and span 1.1, or 65% of ωB97M-V's value. They share the structures and the model of the water, whose errors aren't in that spread."}, {"model": "with no outer waters", "equation": "[NiCl(H₂O)₅]⁺ + Cl⁻ ⇌ [NiCl₂(H₂O)₄] + H₂O", "known_error": "Against 553 binding constants that were measured, or follow from measured constants, ωB97M-V's values with no outer waters were 9.3 powers of ten off on average (185% of their mean size), with a mean error of +9.3. The other methods' average misses were: PBE0-D3(BJ) 10.0, r²SCAN-D4 10.1, LC-ωPBE-D3(BJ) 10.4, CCSD(T) 9.1 (on 188). Between like-charged cases that differ only in the ion or the ligand, the 2741 changes were off by 121% of their measured mean size, and 93% of the 1754 of a power of ten or more had the right sign. Within one oxidation state, the 2708 changes were off by 120% of their measured mean size, and 93% of the 1736 of a power of ten or more had the right sign. The check of ωB97M-V, whose marks were 2 powers of ten, 50% and 85%, was missed. For the 270 with a ligand that we class, like this one, as binding by one donor, the mean error was +6.9, with a standard deviation of 5.1. For the 47 with this case's charges, the mean error was +7.4, with a standard deviation of 4.2. For the 43 with this ion, the mean error was +9.3, with a standard deviation of 5.4. For the 39 with this ligand, the mean error was +8.3, with a standard deviation of 4.2.", "log₁₀ K of binding": {"ωB97M-V": 5.3, "PBE0-D3(BJ)": 5.8, "r²SCAN-D4": 6.1, "LC-ωPBE-D3(BJ)": 5.8}, "agreement": "The 4 methods agree in sign, and span 0.8, or 15% of ωB97M-V's value. They share the structures and the model of the water, whose errors aren't in that spread.", "in_another_continuum": {"ωB97M-V in C-PCM": 4.0}}], "free_energy's_parts_kJ_per_mol": {"ωB97M-V energy in a vacuum": -473.9, "ωB97M-V SMD solvation": 447.4, "B3LYP-D4 nuclear motion, with spin and symmetry": -3.8, "total with no outer waters": -30.2, "ωB97M-V change to the model with outer waters": 40.1, "total with 12 outer waters": 9.9}, "species": [{"species": "[NiCl(H₂O)₅]⁺", "spin": "triplet", "spins_tried": ["triplet"], "ωB97M-V_⟨S²⟩": 2.003, "coordination_number": 6, "shape": "octahedral", "opposite_each_other": ["Cl and H₂O", "H₂O and H₂O", "H₂O and H₂O"], "bonds_to_the_centre": [{"donor": "Cl", "B3LYP-D4_lengths_Å": [2.362], "ωB97M-V_bond_orders": [0.28]}, {"donor": "H₂O", "B3LYP-D4_lengths_Å": [2.101, 2.104, 2.106, 2.106, 2.109], "ωB97M-V_bond_orders": [0.16, 0.16, 0.16, 0.16, 0.14]}], "ωB97M-V_charges_e": {"Ni": 1.36, "Cl": -0.79, "H₂O, on average": 0.09}, "ωB97M-V_spin_on_the_centre": 1.77, "most_positive_proton": {"on": "O", "ωB97M-V_charge_e": 0.434, "B3LYP-D4_bond_length_Å": 0.971}, "ωB97M-V_levels_eV": {"highest filled": -9.891, "lowest empty": 0.467}, "ωB97M-V_dipole_D": 9.1, "ωB97M-V_SMD_solvation_energy_kJ_per_mol": -339.9, "B3LYP-D4_zero_point_energy_kJ_per_mol": 326.0, "symmetry_number": 4, "searched": {"relaxations by the learned potential": 264, "constitutions ranked by DFT": 8, "forms that DFT began to relax": 6}, "its_clusters_with_outer_waters": [{"hydrogen_bonds_given_to_the_outer_waters": 9, "hydrogen_bonds_taken_from_them": 8, "ωB97M-V_charge_on_them_e": 0.29, "B3LYP-D4_bonds_to_the_centre_Å": {"Cl": [2.471], "H₂O": [2.083, 2.087, 2.116, 2.118, 2.132]}, "ωB97M-V_chemical_potential_less_that_with_no_outer_waters_kJ_per_mol": -11.6}]}, {"species": "Cl⁻", "spin": "singlet", "ωB97M-V_most_negative_donor's_charge_e": -1.0, "ωB97M-V_levels_eV": {"highest filled": -8.9, "lowest empty": 2.17}, "ωB97M-V_dipole_D": 0.0, "ωB97M-V_SMD_solvation_energy_kJ_per_mol": -269.7, "B3LYP-D4_zero_point_energy_kJ_per_mol": 0.0, "symmetry_number": 1, "its_clusters_with_outer_waters": [{"hydrogen_bonds_given_to_the_outer_waters": 0, "hydrogen_bonds_taken_from_them": 4, "ωB97M-V_charge_on_them_e": -0.25, "ωB97M-V_chemical_potential_less_that_with_no_outer_waters_kJ_per_mol": -32.2}, {"hydrogen_bonds_given_to_the_outer_waters": 0, "hydrogen_bonds_taken_from_them": 4, "ωB97M-V_charge_on_them_e": -0.27, "ωB97M-V_chemical_potential_less_that_with_no_outer_waters_kJ_per_mol": -30.5}, {"hydrogen_bonds_given_to_the_outer_waters": 0, "hydrogen_bonds_taken_from_them": 4, "ωB97M-V_charge_on_them_e": -0.26, "ωB97M-V_chemical_potential_less_that_with_no_outer_waters_kJ_per_mol": -31.9}]}, {"species": "[NiCl₂(H₂O)₄]", "spin": "triplet", "spins_tried": ["triplet"], "ωB97M-V_⟨S²⟩": 2.004, "coordination_number": 6, "shape": "octahedral", "opposite_each_other": ["Cl and H₂O", "Cl and H₂O", "H₂O and H₂O"], "bonds_to_the_centre": [{"donor": "Cl", "B3LYP-D4_lengths_Å": [2.387, 2.389], "ωB97M-V_bond_orders": [0.27, 0.27]}, {"donor": "H₂O", "B3LYP-D4_lengths_Å": [2.12, 2.12, 2.135, 2.136], "ωB97M-V_bond_orders": [0.15, 0.15, 0.14, 0.14]}], "ωB97M-V_charges_e": {"Ni": 1.31, "Cl, on average": -0.8, "H₂O, on average": 0.07}, "ωB97M-V_spin_on_the_centre": 1.75, "most_positive_proton": {"on": "O", "ωB97M-V_charge_e": 0.43, "B3LYP-D4_bond_length_Å": 0.972}, "ωB97M-V_levels_eV": {"highest filled": -9.389, "lowest empty": 0.582}, "ωB97M-V_dipole_D": 9.58, "ωB97M-V_SMD_solvation_energy_kJ_per_mol": -131.3, "B3LYP-D4_zero_point_energy_kJ_per_mol": 263.6, "symmetry_number": 2, "searched": {"relaxations by the learned potential": 264, "constitutions ranked by DFT": 11, "forms that DFT began to relax": 6}, "other_forms": [{"form": "[NiCl₂(H₂O)₃]", "spin": "triplet", "shape": "square pyramidal", "donors": {"Cl": 2, "H₂O": 3}, "free_energy_above_it_with_no_outer_waters_kJ_per_mol": {"ωB97M-V": 17.0, "PBE0-D3(BJ)": 12.5, "r²SCAN-D4": 20.7, "LC-ωPBE-D3(BJ)": 10.9}}], "B3LYP-D4_harmonic_wavenumbers_cm⁻¹": "67 93 103 110 121 125 132 143 146 152 155 158 184 205 224 276 294 315 318 473 483 496 516 550 563 577 604 1574 1578 1589 1590 3727 3731 3732 3733 3803 3804 3808 3810", "B3LYP-D4_atoms_Å": "Ni 0.000 0.000 0.000; Cl -2.378 0.187 0.140; Cl 0.339 0.089 -2.361; O -0.120 -2.116 -0.038; O 0.240 2.101 0.156; O 0.008 -0.067 2.134; O 2.116 -0.222 0.186; H -1.055 -2.361 0.067; H 0.114 -2.418 -0.933; H 0.426 2.437 -0.737; H -0.617 2.494 0.393; H -0.926 -0.078 2.407; H 0.382 -0.894 2.480; H 2.520 0.476 0.727; H 2.485 -0.098 -0.706", "its_clusters_with_outer_waters": [{"hydrogen_bonds_given_to_the_outer_waters": 8, "hydrogen_bonds_taken_from_them": 8, "ωB97M-V_charge_on_them_e": 0.13, "B3LYP-D4_bonds_to_the_centre_Å": {"Cl": [2.449, 2.474], "H₂O": [2.082, 2.111, 2.143, 2.152]}, "ωB97M-V_chemical_potential_less_that_with_no_outer_waters_kJ_per_mol": -12.1}], "the_first_cluster's_B3LYP-D4_atoms_Å": "Ni 0.000 0.000 0.000; Cl -2.258 -0.372 0.940; Cl -0.697 -0.507 -2.293; O 0.537 -2.011 0.353; O -0.423 2.031 -0.184; O 0.831 0.476 1.927; O 1.998 0.338 -0.697; H -0.148 -2.548 0.831; H 0.772 -2.498 -0.476; H 0.097 2.540 -0.863; H -1.368 2.181 -0.419; H 0.155 0.497 2.651; H 1.442 -0.258 2.190; H 2.449 1.004 -0.124; H 2.010 0.707 -1.613; O 1.714 1.164 -3.292; H 0.900 0.609 -3.282; H 2.278 0.807 -3.995; O -1.066 0.118 3.862; H -1.698 -0.056 3.136; H -0.690 -0.767 4.074; O -1.294 -3.253 1.929; H -0.834 -3.030 2.771; H -1.903 -2.504 1.783; O 0.941 3.506 -1.989; H 1.344 2.814 -2.551; H 1.675 3.875 -1.442; O 2.815 4.484 -0.221; H 3.710 4.627 -0.563; H 2.882 3.680 0.345; O 1.333 -2.999 -2.052; H 0.826 -2.258 -2.441; H 2.234 -2.637 -1.897; O 4.816 -2.034 1.402; H 4.508 -1.945 0.468; H 5.411 -1.282 1.542; O 2.275 -1.778 2.427; H 1.790 -2.037 1.609; H 3.231 -1.846 2.188; O 0.193 -2.370 4.117; H 1.065 -2.237 3.676; H 0.370 -2.872 4.926; O 2.877 2.122 1.193; H 2.113 1.725 1.674; H 3.662 1.894 1.712; O 3.696 -1.775 -1.125; H 4.338 -1.491 -1.794; H 3.131 -0.981 -0.953; O -3.138 2.146 -0.751; H -3.181 1.315 -0.234; H -3.633 2.791 -0.222"}], "run_times": ["a search by a learned potential (OrbMol-v2, with a cheap continuum), with single points by B3LYP-D4 in C-PCM water in PySCF, 3 runs (3 to 17 atoms): 18 to 165 s each on 8 vCPUs (AMD EPYC).", "relaxation of the likeliest forms by B3LYP-D4 in C-PCM water, in PySCF, 2 runs (15 to 17 atoms): 345 to 728 s each on 8 vCPUs (AMD EPYC).", "a search by a learned potential (OrbMol-v2, with a cheap continuum), with single points and forces by B3LYP-D4 in C-PCM water in PySCF, 2 runs (15 to 17 atoms): 185 to 190 s each on 8 vCPUs (AMD EPYC).", "relaxation of the likeliest forms by B3LYP-D4 in C-PCM water, in PySCF (3 atoms): 17 s on 4 vCPUs (AMD EPYC).", "vibrations by B3LYP-D4 in C-PCM water, in PySCF (3 atoms): 5 s on 4 vCPUs (AMD EPYC).", "def2-TZVPD single points in PySCF, in four functionals in SMD water, and in ωB97M-V also in C-PCM and a vacuum, 10 runs (1 to 17 atoms): 9 to 627 s each on 4 vCPUs (AMD EPYC, Intel Xeon).", "vibrations by B3LYP-D4 in C-PCM water, in PySCF, 3 runs (12 to 17 atoms): 171 to 288 s each on 16 vCPUs (AMD EPYC, Intel Xeon).", "a search of outer waters by a learned potential (OrbMol-v2, with a cheap continuum), 5 runs (37 to 53 atoms): 419 to 785 s each on 32 vCPUs (AMD EPYC, Intel Xeon).", "relaxation with outer waters by B3LYP-D4 in C-PCM water, in PySCF, 5 runs (37 to 53 atoms): 310 to 2,155 s each on 16 vCPUs (AMD EPYC, Intel Xeon).", "vibrations with outer waters by B3LYP-D4 in C-PCM water, in PySCF, 9 runs (37 to 53 atoms): 642 to 2,678 s each on 32 vCPUs (AMD EPYC, Intel Xeon).", "def2-TZVPD single points in PySCF, in three functionals in SMD water, 2 runs (51 to 53 atoms): 1,391 to 1,435 s each on 16 vCPUs (AMD EPYC, Intel Xeon).", "single point by B3LYP-D4 in C-PCM water, in PySCF (1 atoms): 11 s on 4 vCPUs (AMD EPYC).", "def2-TZVPD single points in PySCF, in three functionals in SMD water, 3 runs (37 atoms): 535 to 639 s each on 8 vCPUs (AMD EPYC, Intel Xeon)."]}